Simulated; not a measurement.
{"formula": "TiVN2", "space_group": "P4/mmm", "property": "orbital make-up of the electronic states", "method": {"name": "r²SCAN, with Löwdin's projections of the states", "program": "our DFT code", "known_error": "In our tests on 61 crystals, our DFT code and VASP agreed within 0.05 eV on a centre and 1 point on a share nine times in ten, but another choice of orbitals often changes a share by 10 to 60% of itself, and typically moves a centre by 0.1 eV, or by 0.3 for an early metal's d and 0.7 for a metal's p."}, "notes": ["Our DFT code projects the states on free atoms' orbitals, made orthogonal by Löwdin's method, and our own script averages over energy, so counts and shares are approximate.", "A shell's centre is the mean energy of the middle 80% of its filled states, over all its element's atoms, and its marks are the means around their 10% and 90% points. Its count includes its share of the bonds, so a formally empty shell has one too.", "What a shell has below the lowest energy that is counted, as in the 2s bands of N, O and F, is left out, so its count can be short.", "Energies are from the Fermi level, and states are counted down to −12 eV. A shell may have gaps between its marks, so its centre is a mean and needn't be a level. Weight in a distant band can pull a mark far out, and the centre too.", "Densities of states are of both spins, and are converged to about 5%, except beside narrow peaks and in dips. Those at the Fermi level are averaged over about 0.1 eV, so beside a steep edge they take in its tail.", "The rest of the states lies in shells that aren't named, such as most elements' outer s, or in no orbital, as between the atoms. Most metals' empty p shells aren't projected on, so their neighbours' counts and shares take in part of that weight.", "The remaining notes are on the crystal's structure and ground state.", "r²SCAN can give a metal moments that are too large, or that the real one lacks, and can choose the wrong order."], "caution": "The crystal's structure or ground state is in some doubt; see the notes after the results.", "values": {"filled_shells": {"Ti 3d": {"electrons_per_atom": 2.4, "centre_eV": -4.45, "lower_mark_eV": -7.0, "upper_mark_eV": -0.8}, "V 3d": {"electrons_per_atom": 3.5, "centre_eV": -3.1, "lower_mark_eV": -6.4, "upper_mark_eV": -0.4}, "N 2p": {"electrons_per_atom": 4.2, "centre_eV": -5.5, "lower_mark_eV": -7.2, "upper_mark_eV": -3.2}}, "states_at_the_fermi_level_per_eV_per_atom": 0.34, "mean_states_per_eV_per_atom_in_ranges_from_the_fermi_level": {"−1.5 to 0 eV": 0.39, "−0.3 to 0 eV": 0.29, "0 to 0.3 eV": 0.39, "0 to 1.5 eV": 0.73}, "shares_at_the_fermi_level_percent": {"V 3d": 60, "Ti 3d": 24, "N 2p": 14, "the rest": 2}, "states_at_the_fermi_level_per_eV_per_atom_of_its_element": {"Ti 3d": 0.32, "V 3d": 0.81, "N 2p": 0.095}}, "structure": {"cell": {"a": 2.975, "c": 4.195}, "sites": [["Ti", "1a", 0, 0, 0], ["V", "1d", 0.5, 0.5, 0.5], ["N", "1b", 0, 0, 0.5], ["N", "1c", 0.5, 0.5, 0]], "relaxed_in": "r²SCAN", "starting_structure": "an ordered model of a disordered alloy, made by putting other elements into a structure from the Materials Project or the Crystallography Open Database and relaxing it with the learned potential PET-OMat"}, "ground_state": {"method": "r²SCAN", "program": "our DFT code", "energy_above_hull_meV_per_atom": 25, "magnetic_order": "antiferromagnetic"}, "notes_on_the_results": {"notes": ["Within 1.5 eV of the Fermi level the density of states, per eV and atom and averaged over about 0.1 eV, is highest (1.22) at the upper end of that range. Within 1.5 eV of the Fermi level it is lowest (0.28) at the lower end of that range.", "The remaining notes are on the crystal's structure and ground state.", "In its magnetic order, a distortion strains the crystal by up to 0.3%, which is averaged out in the structure that is given."]}, "run_times": {"this_property": ["Our DFT code, r²SCAN single point with density of states (8 atoms, 768 k-points, 4,312-point k-mesh for the density of states, spin-polarised): 13 s on 16 vCPUs (AMD EPYC)."]}}